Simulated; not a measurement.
{"formula": "GdBi2O4Br", "space_group": "P4/mmm", "property": "band gap", "method": {"name": "HSE06, without phonons or spin–orbit coupling, but for the values that name the coupling", "program": "dft", "known_error": "In our tests on 56 compounds of Tl, Pb or Bi, HSE06 without spin–orbit coupling missed the measured gap by 0.5 eV on average, and was usually too wide."}, "notes": ["Whether the gap is direct is judged in the zone of the magnetic cell, which is twice as large as the crystal's primitive cell and folds its bands.", "That is with the moments along c, and is only an estimate, since a magnet's band edges may be other states in the two methods.", "The remaining notes are on the crystal's structure and ground state.", "r²SCAN can choose the wrong magnetic order, or give one to a crystal that really has none."], "values": {"band_gap_eV": 2.24, "gap_type": "indirect", "least_direct_gap_eV": 2.83, "band_gap_with_spin_orbit_eV": 2.02}, "structure": {"cell": {"a": 3.904, "c": 9.291}, "sites": [["Gd", "1a", 0, 0, 0], ["Bi", "2h", 0.5, 0.5, 0.2694], ["O", "4i", 0, 0.5, 0.152], ["Br", "1b", 0, 0, 0.5]], "relaxed_in": "r²SCAN", "starting_structure": "a measured one from the Crystallography Open Database"}, "ground_state": {"method": "r²SCAN", "program": "dft", "energy_above_hull_meV_per_atom": 0, "band_gap_eV": 1.76, "band_gap_with_spin_orbit_eV": 1.54, "magnetic_order": "antiferromagnetic"}, "notes_on_the_results": {"notes": ["The gap with spin–orbit coupling is HSE06's, less the 0.22 eV that the coupling takes from the gap in r²SCAN on this structure."]}, "run_times": {"this_property": ["HSE06 single point with band energies (16 atoms, 32 k-points, bands at 2 k-points, spin-polarised): 37 s on 16 vCPUs (AMD EPYC).", "PBEsol+U single point (16 atoms, 9 k-points, spin-polarised): 4 s on 4 vCPUs (AMD EPYC).", "HSE06 single point (16 atoms, 32 k-points, spin-polarised): 86 s on 16 vCPUs (AMD EPYC).", "Together these used 33 vCPU-minutes."]}}